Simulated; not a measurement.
{"property": "formation energy and charge levels of a defect in a 2D semiconductor or insulator", "host": "monolayer h-BN (honeycomb)", "formula": "BN", "defect": "Ca on a site of N", "symbol": "Ca_N", "series": ["Atoms on a site of N, in monolayer h-BN, with what is put in changing", "Monolayers with Ca on the site of an anion, with the host changing"], "method": "Plane-wave PAW DFT in our DFT code, on a free-standing monolayer that repeats only in its plane, with no symmetry and no vibrations. r²SCAN+rVV10 made 84 rough relaxations in a cell of 50 sites at one k-point, from different sites, remade bonds, random moves and net spins, and from the lowest neutral shapes among 120 relaxations in a learned potential. The search had no starts from the learned potential PET-MAD. In 3,051 other cases its starts gave a neutral form over 0.1 eV (4% of a typical gap) below the other first starts' in 1.0%, and such a form of another defect in 2.4%. That test covered only neutral states. r²SCAN+rVV10 relaxed the lowest few at each charge in the main cell of 162 sites at Γ, and HSE06, which has no dispersion here, relaxed the lowest few of those, and each charge's shape at the next. r²SCAN+rVV10 also tried HSE06's lowest. rev-vdW-DF2 relaxed only r²SCAN+rVV10's lowest, or failing that HSE06's. Each of these three functionals has its own lattice, which is held. Forces were brought under 0.025 eV/Å. The charges from −2 to +2 were tried. The screened hybrid is a single point on HSE06's structure. It is r²SCAN with a share of exact exchange that follows the sheet's calculated screening, from 18% at short range to 100% at long range. Spin–orbit coupling is only in the values that name it, which are single points with any moment along the normal. Each listed charge's lowest state in the main cell was tested by our DFT code's search for lower electronic states. A charged cell is corrected to a lone defect by our own form of the dielectric-slab correction (after Komsa and others, Phys. Rev. X 4, 031044), with r²SCAN+rVV10's static polarisabilities and the far atoms' potentials. VASP 6.6.1 repeated r²SCAN+rVV10's structures as single points.", "lab_check_and_known_error": "This kind missed its lab check for levels, sites and ionisation energies, and passed it for the type of doping. The levels were measured by tunnelling in Mo and W dichalcogenides on substrates, while these sheets are free, and are themselves uncertain by 0.1 to 0.35 eV. With spin–orbit shifts added, HSE06's one-electron levels missed 21 measured depths by 0.30 eV on average (14% of the gap, against a mark of 10%), mostly by being shallower, and ordered 87% of clearly different pairs rightly. Its charge transition levels missed 12 by 0.29 eV (15%), the screened hybrid's by 0.27 (14%), and both ordered only 55% rightly. HSE06 had the measured type of doping in 24 of 26 cases, and the site, shape or spin in 10 of 14, some of them measured on thicker crystals, and two hosts' ionisation energies missed by 3% on average. Before doubtful measurements were set aside those were 25 of 29, 10 of 15 and, for three hosts, 6%. No formation energy was checked against a measurement. In r²SCAN+rVV10, and mostly in Mo and W dichalcogenides, a cell about twice as large moved formation energies and levels by 0.02 eV on average (under 1% of the mean energy or gap), though a shallow carrier's can move by 0.2. In that functional VASP repeated 49 formation energies to 0.02 eV on average (0.7% of their mean size), and 99 levels to under 0.01 eV (0.3% of the gap). In 59 cases from across this kind, a search with three times the starts found an HSE06 state that was over 0.1 eV lower (4% of a typical gap) at 10 of 195 charges, by up to 0.85 eV, though at none in a Mo or W dichalcogenide.", "definitions": "A defect counts as named while its guests stay near their sites and no other atom leaves its own by most of a bond. Other defects of the same atoms, such as swaps, weren't searched in full. Charge transition levels are thermodynamic, between the lowest shapes and spins found at each charge, and include the weakly screened energy of charging a sheet in vacuum. Of the band gaps, only the screened hybrid's and G₀W₀'s have that energy too, so a level just beyond another method's edge (a negative depth) can be inside a free sheet's gap. The screened hybrid's depths can be a few tenths of an eV too large, as its gap is mostly wider than G₀W₀'s and lacks spin–orbit coupling. A substrate or a dielectric would narrow the gap, and make donors and acceptors shallower. A carrier spreads over the cell if its mean weight on the outer half of the atoms is over 60% of that on all. A charge that is only such a carrier isn't counted, and a method that doesn't hold a charge has no value for its levels. A defect that is positive at mid-gap acts as a donor, and one that is negative as an acceptor, while a neutral one may still be a deep trap. There two charges are given where a level lies within 0.1 eV, and a neutral defect's spread carrier counts as given up. The screening length is 2π times the in-plane polarisability. One-electron levels are Kohn–Sham eigenvalues above that method's valence band, aligned by the far atoms with no charge correction. They're among the ten bands on either side of the last filled one, less those that spread over the cell. Without spin or spin–orbit coupling each holds two electrons. HSE06's solid reservoirs have r²SCAN+rVV10's cells, which are scaled to its own minimum unless they hold layers, chains or molecules. In a limit that is rich in one of the host's elements, the monolayer sets the other's, and no further compound is considered. A method in which the monolayer is unstable against its elements has no such limits. Heights count from the bent sheet, and nearest atoms are in Å from the defect's middle, with z along the normal. Moments are Hirshfeld's. A small v is a vacancy.", "notes": ["The bottom of this sheet's conduction band is a weakly bound state near the vacuum level, so depths from it are less sure.", "Ca_N(0) is counted, in r²SCAN+rVV10 and the runs that start from it, with another shape. There: One B lies 0.27 Å along the normal and 0.44 Å sideways from a site of N, with 2 B at 1.62 and 1.74 Å, 1 N at 1.83 Å and 1 Ca at 2.44 Å. One Ca lies 1.87 Å along the normal and 0.27 Å sideways from a site of B, with 2 N at 2.12 and 2.36 Å and 4 B at 2.44, 2.95 and 3.06 (×2) Å. Those two sites are 1.44 Å apart. The sheet bends by 1.0 Å across the cell.", "Ca_N(-1) bends or strains the whole cell, so its energy depends on the cell's size.", "In r²SCAN+rVV10 the level to the charge -2 lies well inside the conduction band, and isn't listed.", "The charge +3 wasn't tried, and may be stable too."], "host_values": {"lattice_constants_Å": {"HSE06": [2.495], "r²SCAN+rVV10": [2.499], "rev-vdW-DF2": [2.509]}, "bonds_in_HSE06_Å": {"B–N": [1.44]}, "band_gap_eV": {"HSE06": 5.67, "screened hybrid": 7.72, "r²SCAN+rVV10": 5.21, "rev-vdW-DF2": 4.36, "r²SCAN+rVV10 with spin–orbit coupling": 5.21, "G₀W₀ from r²SCAN, on HSE06's structure": 7.34}, "valence_band_from_the_vacuum_eV": {"HSE06": -6.57, "screened hybrid": -7.85, "r²SCAN+rVV10": -6.04, "rev-vdW-DF2": -5.97, "r²SCAN+rVV10 with spin–orbit coupling": -6.04}, "static_screening_length_in_r²SCAN+rVV10_Å": 8.6, "formation_energy_eV_per_formula_unit": {"HSE06": -2.67, "r²SCAN+rVV10": -2.69, "rev-vdW-DF2": -2.55}}, "formation_energy_when_neutral_eV": {"caution": "Some of these results are doubtful; see the notes after them.", "from fcc Ca and N₂ gas": {"HSE06": 8.82, "r²SCAN+rVV10": 8.61, "rev-vdW-DF2": 8.27, "r²SCAN+rVV10 in VASP": 8.61}, "on the two limits": "They are lower bounds, since a guest's own compounds with the host's elements may form first, which can raise them by several eV.", "B-rich, with Ca from fcc Ca": {"HSE06": 6.16, "r²SCAN+rVV10": 5.92, "rev-vdW-DF2": 5.72}, "N-rich, with Ca from fcc Ca": {"HSE06": 8.82, "r²SCAN+rVV10": 8.61, "rev-vdW-DF2": 8.27}, "notes_on_the_results": {"caution": ["At the charge 0, r²SCAN+rVV10 has another shape or spin than HSE06, and rev-vdW-DF2 starts from that. The defect bends or strains the whole cell, so its energies depend on the cell's size, and a substrate would change them."]}}, "charge_with_the_Fermi_level_at_mid_gap": {"HSE06": "0", "screened hybrid": "0", "r²SCAN+rVV10": "0", "rev-vdW-DF2": "0"}, "charges_stable_within_the_gap": {"HSE06": [1, 0, -1], "screened hybrid": [2, 1, 0, -1]}, "charge_transition_levels": [{"transition": "(+2/+1)", "caution": "Some of these results are doubtful; see the notes after them.", "from_the_vacuum_eV": {"HSE06": -7.05, "screened hybrid": -6.97, "r²SCAN+rVV10": -6.88, "rev-vdW-DF2": -7.2, "r²SCAN+rVV10 with spin–orbit coupling": -6.89, "r²SCAN+rVV10 in VASP": -6.84}, "above_the_valence_band_eV": {"HSE06": -0.48, "screened hybrid": 0.87, "r²SCAN+rVV10": -0.84, "rev-vdW-DF2": -1.22, "r²SCAN+rVV10 with spin–orbit coupling": -0.84}, "below_the_conduction_band_eV": {"HSE06": 6.15, "screened hybrid": 6.85, "r²SCAN+rVV10": 6.05, "rev-vdW-DF2": 5.59, "r²SCAN+rVV10 with spin–orbit coupling": 6.05}, "notes_on_the_results": {"caution": ["At the charge +2 the same atoms were 0.4 eV lower as another defect, in HSE06, which isn't counted."]}}, {"transition": "(+1/0)", "caution": "Some of these results are doubtful; see the notes after them.", "from_the_vacuum_eV": {"HSE06": -4.39, "screened hybrid": -4.46, "r²SCAN+rVV10": -4.51, "rev-vdW-DF2": -4.53, "r²SCAN+rVV10 with spin–orbit coupling": -4.51, "r²SCAN+rVV10 in VASP": -4.54}, "above_the_valence_band_eV": {"HSE06": 2.17, "screened hybrid": 3.39, "r²SCAN+rVV10": 1.53, "rev-vdW-DF2": 1.45, "r²SCAN+rVV10 with spin–orbit coupling": 1.53}, "below_the_conduction_band_eV": {"HSE06": 3.49, "screened hybrid": 4.33, "r²SCAN+rVV10": 3.68, "rev-vdW-DF2": 2.92, "r²SCAN+rVV10 with spin–orbit coupling": 3.68}, "notes_on_the_results": {"caution": ["At the charge 0, r²SCAN+rVV10 has another shape or spin than HSE06, and rev-vdW-DF2 starts from that."]}}, {"transition": "(0/-1)", "caution": "Some of these results are doubtful; see the notes after them.", "from_the_vacuum_eV": {"HSE06": -1.66, "screened hybrid": -1.58, "r²SCAN+rVV10": -1.61, "rev-vdW-DF2": -2.07, "r²SCAN+rVV10 with spin–orbit coupling": -1.61, "r²SCAN+rVV10 in VASP": -1.56}, "above_the_valence_band_eV": {"HSE06": 4.91, "screened hybrid": 6.27, "r²SCAN+rVV10": 4.43, "rev-vdW-DF2": 3.9, "r²SCAN+rVV10 with spin–orbit coupling": 4.43}, "below_the_conduction_band_eV": {"HSE06": 0.76, "screened hybrid": 1.45, "r²SCAN+rVV10": 0.78, "rev-vdW-DF2": 0.46, "r²SCAN+rVV10 with spin–orbit coupling": 0.78}, "notes_on_the_results": {"caution": ["In HSE06, the screened hybrid, r²SCAN+rVV10, rev-vdW-DF2 and r²SCAN+rVV10 with spin–orbit coupling electrons reach far into the cell's vacuum, so that state may not be bound. At the charge 0, r²SCAN+rVV10 has another shape or spin than HSE06, and rev-vdW-DF2 starts from that. At the charge -1 the same atoms were 1.5 eV lower as another defect, in r²SCAN+rVV10's rough search, which isn't counted."]}}], "agreement_of_the_methods": "HSE06, r²SCAN+rVV10 and rev-vdW-DF2 agree on the sign of the formation energy from the elements, and span 0.55 eV, or 6% of the largest. HSE06, screened hybrid, r²SCAN+rVV10 and rev-vdW-DF2 agree on its charge at mid-gap. From the vacuum, the 4 functionals' (+2/+1) levels span 0.32 eV, or 6% of HSE06's gap. From the vacuum, the 4 functionals' (+1/0) levels span 0.14 eV, or 2% of HSE06's gap. From the vacuum, the 4 functionals' (0/-1) levels span 0.49 eV, or 9% of HSE06's gap.", "states": [{"charge": 2, "method": "HSE06", "net_spin_μB": 1, "structure": "One Ca lies 2.16 Å along the normal and 0.90 Å sideways from a site of N, with 4 B at 2.60 (×2) and 2.94 (×2) Å and 2 N at 2.70 Å. The sheet bends by 0.4 Å across the cell.", "largest_moments_μB": ["B 0.31", "Ca 0.26", "B 0.09", "B 0.09", "N 0.05", "N 0.05"], "Bader_charges_e": ["Ca +1.54"], "one_electron_levels_in_the_gap_eV": {"HSE06": ["0.12: up, filled, 50% on B, 30% on N, 19% on Ca", "2.15: up, empty, 45% on Ca, 39% on B, 16% on N", "2.37: up, empty, 73% on Ca, 17% on B, 10% on N", "2.58: up, empty, 65% on Ca, 24% on B, 11% on N", "3.15: up, empty, 85% on Ca, 8% on B, 7% on N", "3.30: up, empty, 83% on Ca, 10% on B, 7% on N", "3.42: up, empty, 87% on Ca, 7% on N, 6% on B", "4.22: up, empty, 46% on B, 32% on Ca, 22% on N", "4.65: up, empty, 70% on B, 17% on N, 12% on Ca", "4.91 (×2): up, empty, 53% on B, 26% on Ca, 22% on N", "1.85: down, empty, 47% on B, 37% on Ca, 17% on N", "2.42: down, empty, 45% on Ca, 39% on B, 16% on N", "2.67: down, empty, 64% on Ca, 24% on B, 11% on N", "2.74: down, empty, 66% on Ca, 24% on B, 10% on N", "3.26: down, empty, 85% on Ca, 8% on B, 7% on N", "3.56: down, empty, 87% on Ca, 7% on N, 6% on B", "3.62: down, empty, 81% on Ca, 12% on B, 7% on N", "4.37: down, empty, 39% on B, 37% on Ca, 24% on N", "4.89: down, empty, 68% on B, 19% on N, 13% on Ca", "5.08: down, empty, 50% on B, 26% on N, 25% on Ca"], "r²SCAN+rVV10 with spin–orbit coupling": ["1.40 (×2): empty", "1.75 (×2): empty", "1.85: empty", "1.99: empty", "2.19: empty", "2.51: empty", "2.61: empty", "2.65: empty", "2.77 (×2): empty", "3.07: empty", "3.51: empty", "3.81: empty", "3.94: empty", "4.17: empty", "4.20: empty", "4.26: empty", "4.41: empty"]}, "charge_correction_eV": 3.88, "nearest_atoms": ["Ca -0.39 -0.22 -2.27", "B 0.33 -1.15 0.05", "B -0.83 0.86 0.05", "B 1.72 0.99 -0.62", "N -0.80 2.29 0.01", "N 1.58 -1.84 0.01", "N -0.86 -1.90 -0.21", "N -2.08 0.20 -0.21", "N 2.88 0.23 -0.39", "N 1.64 2.38 -0.39", "B 0.42 3.09 -0.13", "B 2.89 -1.18 -0.13", "B -2.16 -1.24 -0.15"]}, {"charge": 1, "method": "HSE06", "net_spin_μB": 0, "structure": "One Ca lies 2.23 Å along the normal and 0.74 Å sideways from a site of N, with 4 B at 2.67 (×3) and 3.08 Å and 2 N at 2.84 Å. Around a taken site of N, B–B has closed from 2.50 to 2.08 Å. The sheet bends by 0.5 Å across the cell.", "Bader_charges_e": ["Ca +1.42"], "one_electron_levels_in_the_gap_eV": {"HSE06": ["1.13: filled, 57% on B, 22% on Ca, 21% on N", "2.99: empty, 54% on Ca, 32% on B, 14% on N", "3.39: empty, 57% on Ca, 31% on B, 11% on N", "4.05: empty, 73% on Ca, 19% on B, 9% on N", "4.34: empty, 74% on Ca, 17% on B, 9% on N", "4.42: empty, 79% on Ca, 11% on B, 10% on N", "4.68: empty, 79% on Ca, 12% on B, 9% on N", "5.14: empty, 42% on Ca, 30% on B, 28% on N", "5.46: empty, 39% on B, 35% on Ca, 25% on N"], "r²SCAN+rVV10 with spin–orbit coupling": ["0.98 (×2): filled", "2.28 (×2): empty", "2.87 (×2): empty", "3.15 (×2): empty", "3.46 (×2): empty", "3.63 (×2): empty", "3.80 (×2): empty", "4.66 (×2): empty", "4.82 (×2): empty", "5.04 (×2): empty", "5.08 (×2): empty"]}, "charge_correction_eV": 1.02, "nearest_atoms": ["Ca -0.32 -0.18 -2.30", "B -0.83 0.72 0.17", "B 0.21 -1.08 0.16", "B 1.61 0.93 -0.83", "N -0.84 2.20 0.13", "N 1.49 -1.83 0.13", "N -2.15 0.15 -0.15", "N -0.94 -1.94 -0.15", "N 2.81 0.20 -0.46", "N 1.58 2.33 -0.46", "B 2.79 -1.19 -0.10", "B 0.37 3.01 -0.09", "B -2.22 -1.29 -0.13"], "next_states_found": [{"higher_by_eV": {"HSE06": 0.35}, "net_spin_μB": 2, "structure": "One Ca lies 2.40 Å from the sheet's middle plane, in a hollow, with 2 N at 2.63 and 2.66 Å and 3 B at 2.64, 3.08 and 3.11 Å. A site of N is empty, and around it B–B is 2.21, 2.29 and 2.47 Å, against 2.50 Å in the perfect sheet. The sheet bends by 0.3 Å across the cell."}]}, {"charge": 0, "method": "HSE06", "net_spin_μB": 1, "structure": "One Ca lies 2.39 Å along the normal and 0.92 Å sideways from a site of N, with 2 N at 2.79 Å and 4 B at 2.83 (×2), 2.92 and 2.96 Å. Around a taken site of N, B–B has closed from 2.50 to 1.94 Å. The sheet bends by 0.5 Å across the cell.", "largest_moments_μB": ["Ca 0.78", "B 0.06", "B 0.06"], "Bader_charges_e": ["Ca +0.88"], "one_electron_levels_in_the_gap_eV": {"HSE06": ["1.91: up, filled, 64% on B, 21% on N, 16% on Ca", "2.98: up, filled, 71% on Ca, 19% on B, 9% on N", "4.58: up, empty, 47% on Ca, 41% on B, 12% on N", "5.05: up, empty, 74% on Ca, 15% on B, 11% on N", "5.14: up, empty, 71% on Ca, 15% on B, 13% on N", "5.42: up, empty, 68% on Ca, 18% on B, 14% on N", "5.51: up, empty, 59% on Ca, 26% on B, 15% on N", "1.97: down, filled, 68% on B, 20% on N, 12% on Ca", "4.11: down, empty, 55% on Ca, 31% on B, 14% on N", "4.93: down, empty, 53% on Ca, 35% on B, 12% on N", "5.58: down, empty, 61% on Ca, 27% on B, 12% on N"], "r²SCAN+rVV10 with spin–orbit coupling": ["0.10: filled", "0.70: filled", "0.82: filled", "1.50: filled", "2.98: empty", "3.64: empty", "3.83: empty", "4.62: empty", "4.71: empty", "4.80 (×2): empty", "4.92: empty", "5.00: empty"]}, "nearest_atoms": ["Ca -0.40 -0.23 -2.42", "B 0.28 -0.95 0.23", "B -0.69 0.72 0.23", "B 1.60 0.92 -0.62", "N -0.76 2.24 0.26", "N 1.57 -1.78 0.26", "N -0.84 -1.86 -0.21", "N -2.04 0.20 -0.20", "N 1.62 2.35 -0.35", "N 2.85 0.23 -0.35", "B 0.42 3.05 0.01", "B 2.85 -1.16 0.01", "B -2.12 -1.23 -0.22"], "next_states_found": [{"higher_by_eV": {"HSE06": 0.0}, "net_spin_μB": 1, "structure": "One B lies 0.22 Å along the normal and 0.47 Å sideways from a site of N, with 2 B at 1.63 and 1.75 Å, 1 N at 1.78 Å and 1 Ca at 2.43 Å. One Ca lies 1.90 Å along the normal and 0.24 Å sideways from a site of B, with 2 N at 2.12 and 2.38 Å and 5 B at 2.43, 2.95, 3.06 (×2) and 3.11 Å. Those two sites are 1.44 Å apart. The sheet bends by 1.0 Å across the cell."}]}, {"charge": -1, "method": "HSE06", "net_spin_μB": 0, "structure": "One Ca lies 2.58 Å along the normal and 0.79 Å sideways from a site of N, with 4 B at 2.91, 3.00 (×2) and 3.14 Å and 1 N at 2.98 Å. Of the host's atoms, these have drawn together: B–B from 2.50 to 1.89 Å. The sheet bends by 0.5 Å across the cell.", "Bader_charges_e": ["Ca +0.32"], "one_electron_levels_in_the_gap_eV": {"HSE06": ["0.34: filled, 86% on N, 14% on B", "2.64: filled, 70% on B, 19% on N, 11% on Ca", "4.31: filled, 65% on Ca, 23% on B, 12% on N", "5.58: empty, 47% on B, 37% on Ca, 15% on N"], "r²SCAN+rVV10 with spin–orbit coupling": ["0.43 (×2): filled", "2.30: filled", "2.53: filled", "3.66: filled", "3.77: filled", "4.73: empty", "4.85: empty", "5.06: empty"]}, "charge_correction_eV": 1.07, "nearest_atoms": ["Ca -0.35 -0.20 -2.60", "B -0.73 0.66 0.24", "B 0.21 -0.97 0.24", "B 1.52 0.88 -0.64", "N -0.81 2.21 0.27", "N 1.51 -1.81 0.27", "N -2.08 0.17 -0.20", "N -0.89 -1.90 -0.20", "N 2.79 0.19 -0.34", "N 1.57 2.31 -0.34", "B 2.79 -1.19 0.01", "B 0.36 3.00 0.02", "B -2.17 -1.26 -0.28"], "next_states_found": [{"higher_by_eV": {"HSE06": 0.24}, "net_spin_μB": 2, "structure": "One Ca lies 2.37 Å along the normal and 0.74 Å sideways from a site of N, with 3 B at 2.69 and 2.75 (×2) Å and 1 N at 2.95 Å. Of the host's atoms, these have drawn together: B–B from 2.50 to 1.85 Å. The sheet bends by 0.5 Å across the cell."}]}], "lowest_neutral_shapes_of_the_search": [{"method": "r²SCAN+rVV10, roughly, in the small cell", "above_the_lowest_eV": 0.0, "net_spin_μB": 1, "structure": "One B lies 0.36 Å along the normal and 0.37 Å sideways from a site of N, with 2 B at 1.62 and 1.73 Å and 1 Ca at 2.45 Å. One Ca lies 1.79 Å along the normal and 0.28 Å sideways from a site of B, with 2 N at 2.13 and 2.32 Å and 4 B at 2.45, 2.96, 3.05 and 3.07 Å. Those two sites are 1.45 Å apart. The sheet bends by 0.7 Å across the cell."}, {"method": "r²SCAN+rVV10, roughly, in the small cell", "above_the_lowest_eV": 0.05, "net_spin_μB": 1, "structure": "One Ca lies 2.35 Å along the normal and 0.91 Å sideways from a site of N, with 2 N at 2.78 and 2.80 Å and 4 B at 2.78, 2.80, 2.90 and 2.99 Å. Around a taken site of N, B–B has closed from 2.50 to 1.99 Å. The sheet bends by 0.3 Å across the cell."}], "run_times": ["r²SCAN+rVV10 single point in our DFT code (50 atoms): 9 s on 4 vCPUs (AMD EPYC).", "r²SCAN+rVV10 rough relaxations of the search, up to eight in turn, in our DFT code, 22 runs (50 atoms): 33 to 5,599 s each on 4 vCPUs (AMD EPYC 9755).", "relaxations with a learned potential, and not DFT (50 atoms): 13 s on one shared H100.", "r²SCAN+rVV10 single point in our DFT code, 6 runs (162 atoms): 28 to 262 s each on 16 vCPUs (AMD EPYC, AMD EPYC 9755).", "r²SCAN+rVV10 relaxation in our DFT code, 10 runs (162 atoms): 286 to 1,760 s each on 16 vCPUs (AMD EPYC 9755, Intel Xeon 6975P-C).", "HSE06 single point in our DFT code (162 atoms): 16 s on one H200.", "HSE06 relaxation in our DFT code, 18 runs (162 atoms): 16 to 54 s each on one H100.", "HSE06 search for a lower electronic state in our DFT code, 5 runs (162 atoms): 26 to 38 s each on one H100.", "r²SCAN+rVV10 search for a lower electronic state in our DFT code, 6 runs (162 atoms): 294 to 1,248 s each on 16 vCPUs (AMD EPYC 9755).", "screened hybrid single point in our DFT code (162 atoms): 33 s on one H200.", "screened hybrid single point with a search for a lower electronic state in our DFT code, 4 runs (162 atoms): 45 to 115 s each on one H100.", "rev-vdW-DF2 single point in our DFT code (162 atoms): 27 s on 16 vCPUs (AMD EPYC).", "rev-vdW-DF2 relaxation with a search for a lower electronic state in our DFT code, 4 runs (162 atoms): 287 to 1,021 s each on 16 vCPUs (AMD EPYC 9755).", "r²SCAN+rVV10 spin–orbit single point in our DFT code (162 atoms): 14 s on one H200.", "r²SCAN+rVV10 spin–orbit single point with a search for a lower electronic state in our DFT code, 4 runs (162 atoms): 11 to 39 s each on one H100."]}